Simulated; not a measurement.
{"material": "amorphous SiO₂/largely crystalline HfO₂ with an oxide layer of 75% La and 25% B", "family": "dipole layers between amorphous silica and largely crystalline hafnia", "design": {"dopant": "B", "codopant": "La", "share": 75}, "added_cations_1e14_per_cm2": {"B": 1.81, "La": 5.44}, "method": "Learned potentials made this structure. NEP89 quenched the two films, and PET-MAD relaxed them, and then, with every mass set to 25 u, melted the middle of the stack at 5000 K, held it at 3200 K for 4.5 ps, cooled it to 1400 K in 9 ps and then to 100 K, and relaxed it. r²SCAN at 500 eV (PAW, Γ point, dipole correction) then relaxed it for up to 12 steps, towards 0.12 eV/Å. Atoms tagged 0 stayed where the potentials put them, and those tagged 2 moved as one body. The undoped stacks' and crystalline oxides' values were calculated beforehand in the DFT code, with the same PAW files. A threshold shift is the vacuum step of a blank, which is the same stack with a layer of HfO₂, less this stack's.", "check_against_measurements": "This method missed its check: for six elements, differences between mean shifts were 0.32 V off, where 0.25 was allowed and predicting no change gives 0.44. That supports a large change's direction, and not its size. The other quantities are unchecked.", "limits": "There is no silicon channel, gate metal or fixed charge, and the layer was put at the interface by hand. The potentials have no explicit long-range electrostatics. PET-MAD's energies favour large dipoles more than r²SCAN's do, so it probably exaggerates differences between layers. The slab's free faces can set its gap. The melt's height is fixed by an assumed volume for each oxide, which the added thickness mostly repeats.", "note": "This is one small glass. Its step scatters from glass to glass by 0.6 to 1.2 V, depending on the layer, so only the mean of many is a prediction. A state's shares are as the DFT code divides it among the atoms, and another division would give other shares.", "zero_of_the_shifts": "The blank only adds HfO₂ to HfO₂, which should shift nothing, yet its vacuum step lies 0.26 ± 0.05 V from that of the stack with no layer, for an unknown cause. So the zero of these shifts is unsure by about that much, and those from the blank were mostly more negative than the measured ones.", "threshold_shift_of_all_cells_V": {"mean": -0.609, "standard_error": 0.068, "cells": 127, "mean_from_the_stack_with_no_layer": -0.345}, "r2SCAN": {"vacuum_step_hafnia_less_silica_eV": -0.3, "slab_gap_eV": 3.894, "highest_filled_state_shares": {"O": 0.94, "Si": 0.0, "Hf": 0.04, "La": 0.01, "B": 0.0}, "lowest_empty_state_shares": {"O": 0.58, "Si": 0.16, "Hf": 0.11, "La": 0.15, "B": 0.01}, "threshold_shift_V": -1.606, "largest_force_left_eV_per_angstrom": 0.075, "dopants": {"B": {"effective_coordination_number": 2.99, "oxygen_bond_angstrom": 1.37, "share_of_its_oxygens_on_Si": 0.0, "share_of_its_oxygens_on_Hf": 1.0}, "La": {"effective_coordination_number": 5.11, "oxygen_bond_angstrom": 2.418, "share_of_its_oxygens_on_Si": 0.21, "share_of_its_oxygens_on_Hf": 0.82}}, "Si_O_Si_bridges": 44, "oxygens_on_one_Si": 8, "O_O_bonds": 0}, "structure_from_the_learned_potentials": {"cell_angstrom": [10.5, 10.5, 30.0], "elements": "O O O O O Si O Si O O O O Si O Si O Si O Si O O O O Si O Si Si Si O Si O O O Si O Si Si O Si Si O O Si O O Si O Si O O O O O O O Si Si O O O O Si O O O O O O Si O O Si O Hf O O O O Hf Hf O O Hf O O Hf O O Hf O Hf O O O O O Hf O Hf O O O O O O O Hf O O O Hf Hf Hf O O Hf O Hf Hf O O O Hf Hf Hf O O O O O O Hf Hf Hf O O Hf O O O O O O Hf La O La O O O La La O O La B O O O O B O La O", "tags": "00010111010101100110000000010110111000000010110111001100010111111011110112222121121122112121222212112222122121122112121222111122211211121111121211111111111111111111", "positions_angstrom": [[1.98, 3.914, 8.233], [7.871, 2.614, 8.35], [5.545, 5.747, 6.855], [5.474, 8.184, 10.732], [4.013, 0.08, 6.274], [3.958, 2.175, 12.218], [5.363, 5.623, 10.892], [1.996, 4.426, 11.57], [9.98, 6.447, 5.473], [7.381, 3.101, 13.142], [4.756, 4.007, 8.622], [3.886, 0.52, 12.274], [0.583, 4.335, 8.962], [7.413, 9.575, 10.131], [3.262, 9.462, 12.217], [0.914, 9.46, 9.212], [7.845, 2.907, 6.735], [1.72, 5.41, 12.804], [2.014, 10.493, 9.791], [8.814, 4.104, 6.214], [8.344, 1.584, 5.9], [6.611, 7.559, 8.532], [1.002, 4.284, 5.819], [5.262, 9.753, 6.891], [1.362, 9.98, 6.698], [8.335, 0.04, 6.422], [10.143, 5.045, 6.313], [10.103, 0.943, 11.382], [5.351, 8.254, 6.267], [5.871, 6.22, 14.632], [9.836, 2.139, 12.455], [2.798, 0.661, 8.526], [3.119, 4.872, 10.517], [8.123, 9.207, 11.609], [2.483, 2.948, 12.14], [9.176, 7.733, 6.111], [5.084, 4.227, 7.053], [10.095, 8.07, 7.408], [2.203, 3.553, 6.644], [0.196, 9.522, 7.763], [6.27, 3.27, 6.485], [4.989, 9.603, 8.478], [6.147, 3.074, 14.216], [9.394, 0.018, 7.677], [8.965, 1.161, 10.257], [4.607, 4.333, 10.216], [2.123, 1.965, 6.34], [5.197, 7.024, 11.793], [7.262, 9.679, 12.878], [8.727, 7.714, 11.572], [6.756, 10.362, 6.762], [8.835, 9.25, 5.493], [1.984, 9.281, 13.169], [3.936, 7.934, 12.488], [10.26, 2.956, 9.135], [2.582, 0.539, 6.927], [6.294, 7.138, 6.984], [2.884, 9.427, 10.628], [7.734, 7.048, 6.303], [6.105, 6.662, 13.06], [8.342, 3.642, 10.81], [8.759, 3.428, 12.383], [7.227, 6.661, 15.405], [9.526, 4.635, 13.074], [1.14, 0.947, 10.793], [10.331, 5.324, 7.915], [4.783, 2.874, 10.967], [0.723, 4.787, 10.53], [8.785, 2.621, 9.636], [5.819, 4.577, 14.715], [3.7, 4.014, 6.236], [6.143, 8.817, 9.438], [5.631, 9.408, 17.104], [1.849, 7.384, 23.0], [5.346, 0.7, 24.527], [0.098, 1.014, 22.701], [5.346, 3.508, 24.465], [10.094, 6.161, 18.029], [8.85, 2.133, 22.994], [0.81, 4.568, 17.444], [8.779, 0.238, 16.115], [1.846, 0.701, 24.522], [3.656, 0.931, 20.171], [8.055, 10.148, 19.458], [5.35, 8.761, 24.473], [5.35, 7.385, 23.004], [3.171, 1.7, 18.451], [1.724, 2.05, 20.837], [3.6, 10.049, 24.099], [5.248, 8.169, 20.012], [0.1, 10.051, 24.097], [7.184, 6.729, 18.786], [3.598, 1.015, 22.707], [8.849, 5.948, 24.524], [5.344, 5.947, 24.527], [7.103, 8.793, 22.522], [10.453, 3.314, 20.274], [0.098, 6.267, 22.705], [1.949, 0.965, 17.045], [1.244, 4.736, 19.52], [1.847, 5.947, 24.52], [3.598, 6.268, 22.704], [1.845, 3.508, 24.46], [7.098, 6.268, 22.712], [3.404, 6.17, 18.81], [3.592, 3.537, 22.51], [0.096, 4.797, 24.089], [6.46, 4.122, 19.527], [0.098, 8.788, 22.519], [5.482, 0.117, 19.51], [10.482, 6.624, 19.998], [3.595, 4.798, 24.091], [5.347, 2.133, 22.998], [8.236, 8.348, 17.187], [9.682, 9.952, 11.865], [7.1, 10.051, 24.103], [5.393, 5.879, 21.117], [1.847, 2.132, 22.991], [9.91, 9.534, 17.347], [1.852, 8.759, 24.468], [8.847, 3.509, 24.464], [0.094, 3.539, 22.506], [6.655, 8.836, 18.796], [0.359, 5.375, 14.404], [3.354, 7.942, 19.607], [5.239, 2.143, 20.907], [7.097, 3.542, 22.512], [7.099, 1.018, 22.713], [8.85, 8.76, 24.476], [1.747, 7.252, 20.836], [9.973, 3.242, 18.346], [7.097, 4.798, 24.096], [7.278, 5.743, 20.556], [7.02, 1.315, 20.093], [0.016, 8.477, 19.04], [8.853, 0.702, 24.524], [8.237, 6.258, 17.065], [8.773, 7.292, 20.908], [9.678, 4.778, 15.984], [2.512, 9.851, 20.146], [8.95, 1.917, 20.835], [3.607, 8.791, 22.517], [4.574, 6.989, 15.176], [8.85, 7.387, 23.005], [8.827, 2.505, 16.43], [4.764, 2.533, 13.557], [0.401, 7.74, 11.946], [9.204, 4.871, 20.489], [3.696, 0.002, 16.152], [1.232, 2.695, 16.426], [2.492, 7.928, 15.327], [0.163, 10.252, 20.508], [0.321, 0.615, 18.271], [3.398, 8.792, 17.726], [3.949, 4.519, 20.182], [4.254, 9.619, 17.036], [6.665, 1.989, 15.301], [7.204, 2.251, 18.328], [0.236, 7.268, 14.188], [7.388, 4.374, 17.332], [6.982, 3.625, 18.383], [1.037, 9.646, 16.252], [6.877, 10.055, 15.085], [1.705, 5.613, 15.928]]}, "structure_after_r2SCAN": {"cell_angstrom": [10.5, 10.5, 30.0], "elements": "O O O O O Si O Si O O O O Si O Si O Si O Si O O O O Si O Si Si Si O Si O O O Si O Si Si O Si Si O O Si O O Si O Si O O O O O O O Si Si O O O O Si O O O O O O Si O O Si O Hf O O O O Hf Hf O O Hf O O Hf O O Hf O Hf O O O O O Hf O Hf O O O O O O O Hf O O O Hf Hf Hf O O Hf O Hf Hf O O O Hf Hf Hf O O O O O O Hf Hf Hf O O Hf O O O O O O Hf La O La O O O La La O O La B O O O O B O La O", "tags": "00010111010101100110000000010110111000000010110111001100010111111011110112222121121122112121222212112222122121122112121222111122211211121111121211111111111111111111", "positions_angstrom": [[1.98, 3.914, 8.233], [7.871, 2.614, 8.35], [5.545, 5.747, 6.855], [5.458, 8.166, 10.711], [4.013, 0.08, 6.274], [3.908, 2.211, 12.246], [5.31, 5.631, 10.891], [1.963, 4.457, 11.564], [9.98, 6.447, 5.473], [7.31, 3.12, 13.09], [4.756, 4.007, 8.622], [3.829, 0.559, 12.31], [0.583, 4.335, 8.962], [7.398, 9.578, 10.11], [3.241, 9.489, 12.223], [0.914, 9.46, 9.212], [7.845, 2.907, 6.735], [1.696, 5.473, 12.776], [2.006, 10.5, 9.797], [8.814, 4.104, 6.214], [8.344, 1.584, 5.9], [6.611, 7.559, 8.532], [1.002, 4.284, 5.819], [5.262, 9.753, 6.891], [1.362, 9.98, 6.698], [8.335, 0.04, 6.422], [10.143, 5.045, 6.313], [10.071, 0.91, 11.374], [5.351, 8.254, 6.267], [5.887, 6.23, 14.634], [9.757, 2.073, 12.463], [2.798, 0.661, 8.526], [3.078, 4.873, 10.491], [8.104, 9.169, 11.579], [2.43, 2.986, 12.157], [9.176, 7.733, 6.111], [5.084, 4.227, 7.053], [10.095, 8.07, 7.408], [2.203, 3.553, 6.644], [0.196, 9.522, 7.763], [6.27, 3.27, 6.485], [4.989, 9.603, 8.478], [6.128, 3.08, 14.224], [9.394, 0.018, 7.677], [8.969, 1.141, 10.217], [4.572, 4.335, 10.217], [2.123, 1.965, 6.34], [5.181, 7.035, 11.8], [7.231, 9.607, 12.841], [8.71, 7.681, 11.497], [6.756, 10.362, 6.762], [8.835, 9.25, 5.493], [1.944, 9.271, 13.134], [3.955, 7.984, 12.504], [10.26, 2.956, 9.135], [2.582, 0.539, 6.927], [6.294, 7.138, 6.984], [2.903, 9.456, 10.625], [7.734, 7.048, 6.303], [6.084, 6.631, 13.05], [8.351, 3.631, 10.808], [8.725, 3.392, 12.389], [7.244, 6.752, 15.355], [9.548, 4.553, 13.098], [1.116, 0.939, 10.795], [10.331, 5.324, 7.915], [4.724, 2.88, 10.972], [0.697, 4.818, 10.518], [8.787, 2.614, 9.636], [5.859, 4.592, 14.752], [3.7, 4.014, 6.236], [6.133, 8.814, 9.436], [5.606, 9.531, 17.065], [1.761, 7.583, 22.95], [5.259, 0.9, 24.478], [0.011, 1.214, 22.652], [5.258, 3.707, 24.416], [10.064, 6.307, 17.986], [8.762, 2.333, 22.945], [0.773, 4.688, 17.442], [8.885, 0.32, 15.989], [1.759, 0.901, 24.473], [3.567, 1.099, 20.126], [7.962, 10.3, 19.489], [5.262, 8.96, 24.424], [5.262, 7.584, 22.955], [3.068, 1.872, 18.407], [1.646, 2.222, 20.786], [3.512, 10.249, 24.05], [5.19, 8.326, 20.002], [0.012, 10.251, 24.048], [7.126, 6.879, 18.739], [3.51, 1.215, 22.658], [8.761, 6.148, 24.475], [5.256, 6.147, 24.478], [7.015, 8.992, 22.473], [10.385, 3.484, 20.26], [0.01, 6.467, 22.656], [1.927, 1.098, 16.972], [1.186, 4.893, 19.508], [1.759, 6.147, 24.471], [3.51, 6.468, 22.655], [1.757, 3.708, 24.411], [7.01, 6.468, 22.663], [3.296, 6.35, 18.772], [3.504, 3.737, 22.461], [0.008, 4.996, 24.04], [6.448, 4.247, 19.506], [0.01, 8.988, 22.47], [5.392, 0.287, 19.453], [10.416, 6.787, 19.978], [3.507, 4.997, 24.042], [5.259, 2.333, 22.949], [8.188, 8.506, 17.118], [9.651, 9.917, 11.83], [7.012, 10.25, 24.054], [5.304, 6.009, 21.053], [1.759, 2.332, 22.942], [9.948, 9.615, 17.263], [1.764, 8.958, 24.419], [8.759, 3.709, 24.414], [0.006, 3.738, 22.457], [6.604, 8.981, 18.788], [0.342, 5.393, 14.409], [3.294, 8.115, 19.584], [5.141, 2.316, 20.857], [7.009, 3.742, 22.463], [7.011, 1.218, 22.664], [8.762, 8.96, 24.427], [1.674, 7.425, 20.799], [9.965, 3.367, 18.323], [7.009, 4.998, 24.047], [7.198, 5.897, 20.525], [6.924, 1.469, 20.08], [-0.051, 8.62, 19.01], [8.765, 0.901, 24.475], [8.204, 6.377, 17.057], [8.69, 7.464, 20.858], [9.656, 4.872, 15.98], [2.433, 10.02, 20.073], [8.873, 2.097, 20.784], [3.519, 8.991, 22.468], [4.596, 6.993, 15.196], [8.762, 7.587, 22.956], [8.815, 2.577, 16.42], [4.708, 2.616, 13.573], [0.381, 7.706, 11.933], [9.136, 5.042, 20.432], [3.677, 0.142, 16.116], [1.175, 2.806, 16.344], [2.518, 7.947, 15.327], [0.061, 10.435, 20.445], [0.261, 0.732, 18.148], [3.383, 8.932, 17.692], [3.857, 4.662, 20.121], [4.233, 9.759, 16.993], [6.67, 1.986, 15.275], [7.178, 2.377, 18.298], [0.168, 7.272, 14.157], [7.387, 4.505, 17.32], [6.973, 3.75, 18.364], [1.083, 9.681, 16.207], [7.012, 9.953, 15.107], [1.697, 5.689, 15.896]]}, "run_times": ["melt and quench of 2 cells with the learned potential PET-MAD, 64 runs (164 atoms): 2,073 to 5,187 s each on 4 vCPUs (AMD EPYC, Intel Xeon).", "r²SCAN relaxation, 127 runs (164 atoms): 141 to 1,256 s each on 16 vCPUs (AMD EPYC, Intel Xeon).", "HSE06 single point, 4 runs (164 atoms): 614 to 1,033 s each on 16 vCPUs (Intel Xeon)."]}